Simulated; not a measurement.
{"formula": "TlTaS3", "space_group": "Pnma", "property": "relaxed structure and ground state", "method": {"name": "r²SCAN+D3", "program": "dft", "in_general": "The crystal is relaxed with density functional theory in a plane-wave PAW code, using r²SCAN+D3, with spin. That is r²SCAN, a meta-GGA functional, with the D3(BJ) correction for dispersion forces. DFT starts from a learned potential's guess (PET-MAD or PET-OMat) where that lies near the starting structure, and from the starting structure too where the guess goes far. A few collinear magnetic orders are tried wherever a moment survives, and the relaxation keeps the starting symmetry unless such an order lowers it. All this is at 0 K, for perfectly ordered crystals, without zero-point energy, spin–orbit coupling or a Hubbard U. D3 adds an attraction between pairs of atoms, whose strength goes by their elements and their numbers of neighbours. It is used with Becke–Johnson damping and without its three-body term. D4 has one, but its pair terms differ too, since they depend on charges and have other fitted numbers. In the binding between layers, chains or molecules, that difference outweighed the triples in about half of 38 crystals that we compared. For some elements the pairs' strength can change abruptly with the number of neighbours, which put steps of up to 75 meV per atom in the energies of their measured crystals as we scaled the cells. Such steps turned up with Cr, Mn, Fe, Co, Ni, Ge, Mo, Tc, Ru, Pd, In, Sn, W, Re, Tl and Pb, though seldom with some of them.", "caveats": ["Spin–orbit coupling, which is left out, may narrow or close this gap. In our tests on 202 insulators with thallium, pooled over methods from PBE and r²SCAN to hybrids and G₀W₀, it took 0.15 eV off the gap in the median, and up to 1.0."]}, "notes": ["The dispersion term of r²SCAN+D3 can change abruptly with an atom's number of neighbours. As we scaled measured crystals' cells, this put steps of up to 6 meV per atom in the energies of some with Tl. We didn't check this crystal or its elements' references for such a step. One could make its cell and energy wrong."], "values": {"volume_Å3_per_atom": 23.01, "density_g_per_cm3": 6.95, "formation_energy_eV_per_atom": -0.961, "band_gap_eV": 0.58, "least_direct_gap_eV": 0.6, "magnetic_order": "none"}, "structure": {"cell": {"a": 9.207, "b": 3.502, "c": 14.272}, "sites": [["Tl", "4c", 0.0313, 0.25, 0.172], ["Ta", "4c", 0.338, 0.25, 0.9302], ["S", "4c", 0.2424, 0.25, 0.7859], ["S", "4c", 0.3114, 0.25, 0.5006], ["S", "4c", 0.4775, 0.25, 0.0996]], "relaxed_in": "r²SCAN+D3", "starting_structure": "a measured one from the Crystallography Open Database", "before_relaxation": {"space_group": "Pnma", "cell": {"a": 9.228, "b": 3.503, "c": 14.209}, "sites": [["Tl", "4c", 0.0272, 0.25, 0.1708], ["Ta", "4c", 0.3393, 0.25, 0.9306], ["S", "4c", 0.2454, 0.25, 0.7854], ["S", "4c", 0.3105, 0.25, 0.5015], ["S", "4c", 0.4758, 0.25, 0.1]]}}, "measured": ["Measured at an unlisted temperature: a = 9.228 Å, b = 3.503 Å and c = 14.209 Å (Teske et al., Zeitschrift für anorganische und allgemeine Chemie 628, 1511, 2002; COD 1535386). The relaxed volume is 0.2% larger. In the measured cell, the relaxed fractional coordinates put every atom within 0.05 Å of its measured place."], "notes_on_the_results": {"notes": ["Relaxed TlTaS₃: space group Pnma, 20 atoms in the primitive cell, 23.01 Å³ per atom, 6.95 g/cm³", "Neighbours: Tl has 8 S at 3.13 to 3.34 Å and 2 Tl at 3.50 Å. Ta has 6 S at 2.24 to 2.74 Å [TaS₆ octahedron, uneven bonds, angles 80 to 99°]. S1 has 1 Ta at 2.24 Å and 4 Tl (2 at 3.13 and 2 at 3.17 Å). S2 has 2 Ta at 2.44 Å (92° apart) and 3 Tl (1 at 3.19 and 2 at 3.34 Å). S3 has 3 Ta (2 at 2.48 and 1 at 2.74 Å) and 1 Tl at 3.30 Å. The shortest Ta–Ta distance is 3.50 Å.", "Formation energy: −0.961 eV per atom, from hcp Tl (space group P6_3/mmc), bcc Ta (space group Im-3m) and orthorhombic S₈ (space group Fddd).", "Magnetism: no moments survive from a start with parallel spins.", "Band gap (r²SCAN+D3): 0.58 eV, indirect, from Γ to a point near k = (0.25, 0, 0). At their nearest, the two edges' k-points lie 0.17 Å⁻¹ apart. The least direct gap is 0.60 eV, at a point near k = (0.17, 0, 0). Spin–orbit coupling, which is left out, may narrow or close this gap. In our tests on 202 insulators with thallium, pooled over methods from PBE and r²SCAN to hybrids and G₀W₀, it took 0.15 eV off the gap in the median, and up to 1.0. Here k is in the reciprocal axes of the conventional cell."]}, "run_times": {"this_calculation": ["r²SCAN+D3 single point, 2 runs (20 atoms): 14 s (20 k-points, spin-polarised) and 19 s (96 k-points) on 4 vCPUs (AMD EPYC).", "r²SCAN+D3 relaxation, 2 runs (20 atoms): 8 s (84 k-points, 2 steps) and 15 s (42 k-points, 10 steps) on 16 vCPUs (AMD EPYC).", "r²SCAN+D3 single point with band energies, 2 runs (20 atoms, 60 k-points): 6 s (bands at 11 k-points) and 40 s (bands at 88 k-points) on 16 vCPUs (AMD EPYC).", "r²SCAN+D3 single point with band energies (20 atoms, 60 k-points, bands at 7 k-points): 15 s on 4 vCPUs (AMD EPYC).", "s-dftd3, D3 dispersion energies at several volumes (20 atoms): 1 s on 4 vCPUs (AMD EPYC).", "Together these used 22 vCPU-minutes."]}}